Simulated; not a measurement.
{"formula": "Be2C", "space_group": "Fm-3m", "property": "the elastic constants, and the bulk, shear and Young's moduli", "method": {"name": "small strains, starting from the crystal as relaxed in optB86b-vdW", "program": "VASP 6.6.1", "run_in": "optB86b-vdW", "as_run": ["VASP strained the relaxed crystal, in optB86b-vdW."], "in_general": "The cell is strained slightly along each independent direction, its atoms are relaxed, and the elastic constants are read from the stresses, in the ground state's own method and magnetic order. The moduli are Hill's means for a dense polycrystal at 0 K. They say how a perfect crystal gives at first, and nothing of when it yields or breaks. Our DFT code, VASP or ABINIT gives the forces and stresses, and our own scripts fit the constants to them. Outside our DFT code they also relax the atoms, and they correct VASP's stress for its cutoff."}, "notes": ["VASP strained the relaxed crystal, in optB86b-vdW."], "structure": {"cell": {"a": 4.325}, "sites": [["Be", "8c", 0.25, 0.25, 0.25], ["C", "4a", 0, 0, 0]], "relaxed_in": "optB86b-vdW", "starting_structure": "a measured one from the Crystallography Open Database"}, "values": {"bulk_modulus_in_GPa": 203, "shear_modulus_in_GPa": 233, "Young's_modulus_in_GPa": 506}, "notes_on_the_results": {"notes": ["Elastic constants in GPa (atoms relaxed under strains of about 1%): C₁₁ = 575, C₁₂ = 16.7, C₄₄ = 207.", "A polycrystal, by Hill's mean: bulk modulus 203 GPa, shear modulus 233 GPa, Young's modulus 506 GPa, Poisson's ratio 0.08."]}, "run_times": {"this_calculation": ["The learned potential PET-OMat, finite-difference Hessian to precondition DFT's relaxation, 2 runs (3 atoms): 10 s each on 4 vCPUs (AMD EPYC).", "VASP, optB86b-vdW relaxation in a fixed cell for the elastic constants, 2 runs (3 atoms, 10×10×10 k-mesh, 2 steps): 19 s each on 16 vCPUs (AMD EPYC).", "Together these used 11 vCPU-minutes."]}}